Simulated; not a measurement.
{"formula": "In0.875V0.125N", "space_group": "P6_3mc", "property": "random alloy", "of": {"alloy": "In1-xVxN", "x": 0.125}, "method": {"name": "r²SCAN on a special quasirandom cell of 64 atoms, at 0 K and without the entropy of mixing", "program": "The DFT code, and icet 4.0 for the arrangement", "known_error": "We have no test on such alloys, and in our tests on eight alloys of two metals, the mixing energy missed the measured or fitted one by 17 meV per atom on average, and by 48 in Cu–Au."}, "notes": ["Those differ slightly, which adds to the error of any difference between the runs, and can by itself fail a check.", "The cell's spins were started in the antiferromagnetic order that was found for VN. No other start was tried, so a lower state may exist, and a real alloy's spins may be disordered. The mixing energy is taken from each end member's own lowest state, which for InN has no moments.", "In our tests on metals, r²SCAN made strong magnets' moments 14% too large on average, and gave moments to many that have no magnetic order, which can also shift a mixing energy.", "Without a U, r²SCAN's gap in a compound with moments on an open d shell can be several times too narrow, or missing.", "The cell holds only 4 V atoms, so it is a rough stand-in for a random alloy.", "The distances are means over each shared site's 4 nearest atoms.", "The formation energy is relative to tetragonal In, bcc V and N₂ molecules.", "Our list of phases has no other structure of this formula, so none was compared."], "structure": {"cell": {"a": 3.511, "c": 5.665}, "sites": [[{"In": 0.875, "V": 0.125}, "2b", "1/3", "2/3", 0], ["N", "2b", "1/3", "2/3", 0.3796]], "relaxed_in": "r²SCAN", "starting_structure": "one between the relaxed InN and VN, both begun in the structure of InN, which is a measured one from the Crystallography Open Database"}, "values": {"mixing_energy_meV_per_atom": 62.6, "interaction_parameter_eV_per_shared_site": 1.145, "formation_energy_eV_per_atom": -0.176, "net_spin_moment_μB_per_atom": null, "mean_sizes_of_spin_moments_in_atomic_spheres_μB": {"V": 1.31}, "density_g_per_cm3": 6.64, "volume_Å3_per_atom": 15.12, "volume_above_vegards_law_percent": 1.7, "mean_nearest_neighbour_distances_Å": {"In–N": 2.17, "V–N": 1.99}}, "ground_state": {"method": "r²SCAN", "program": "dft", "energy_above_hull_meV_per_atom": 81}, "notes_on_the_results": {"notes": ["The cell has no gap in r²SCAN, so HSE06 wasn't run.", "VN relaxes far from this structure, into space group P6_3/mmc, and the mixing energy and Vegard's law are taken from that form.", "Among measured and predicted phases the hull is of InN (P6_3mc) and VN (P-6m2), and lies 18 meV per atom below those end members.", "The mixing energy takes the end members on the cell's own k-points, and would be 62.7 meV per atom with them on their usual meshes. In our tests on small cells of metals, the k-points left errors of up to 4 meV per atom in the mixing energy.", "The cell's net moment of 0.05 μB per atom doesn't count as a value, since it depends on how this one arrangement shares the atoms between the two directions of spin.", "The structure is the supercell's average, in InN's symmetry, and the atoms lie up to 0.25 Å from its sites. A learned potential took the relaxation's first steps, and DFT finished it."]}, "run_times": {"this_property": ["r²SCAN single point, 37 runs: from 3 s (4 atoms, 600 k-points, light settings) to 20 s (8 atoms, 504 k-points, spin-polarised, light settings) on 4 vCPUs (AMD EPYC), summing to 5.5 min.", "r²SCAN single point, 7 runs: from 7 s (8 atoms, 540 k-points, spin-polarised, light settings) to 24 s (4 atoms, 1,920 k-points, spin-polarised) on 16 vCPUs (AMD EPYC), summing to 91 s.", "r²SCAN relaxation, 11 runs: from 7 s (4 atoms, 847 k-points, 5 steps) to 13 s (4 atoms, 144 k-points, spin-polarised, 7 steps) on 4 vCPUs (AMD EPYC), summing to 1.9 min.", "r²SCAN relaxation, 12 runs: from 8 s (4 atoms, 4,332 k-points, 3 steps) to 9.2 min (64 atoms, 48 k-points, spin-polarised, 7 steps) on 16 vCPUs (AMD EPYC), summing to 12 min.", "r²SCAN single point with band energies, 2 runs (4 atoms, 847 k-points): 3 s (bands at 3 k-points) and 6 s (bands at 300 k-points) on 4 vCPUs (AMD EPYC).", "r²SCAN single point with band energies (4 atoms, 6,400 k-points, bands at 390 k-points, spin-polarised): 9 s on 16 vCPUs (AMD EPYC).", "The learned potential PET-OMat, first guess at the structure, which DFT may not use (4 atoms): 7 s on 4 vCPUs (Intel Xeon).", "r²SCAN relaxation (8 atoms, 576 k-points, spin-polarised, 14 steps): 3.4 min on 16 vCPUs (AMD EPYC).", "The learned potential PET-OMat, relaxations of the shaken end members, with the choice of their supercell (64 atoms): 16 s on 4 vCPUs (Intel Xeon).", "icet and the learned potential PET-OMat, search for a special quasirandom structure, and its relaxation to start DFT from (64 atoms): 22 s on 4 vCPUs (Intel Xeon).", "r²SCAN single point (64 atoms, 120 k-points, spin-polarised): 65 min on 16 vCPUs (AMD EPYC).", "Together these used 23 vCPU-hours.", "Its runs, timed or not, include those on its pure end members."]}}